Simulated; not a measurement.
{"formula": "CoAl", "space_group": "Pm-3m", "property": "magnetic order and moments", "units": {"net spin moment": "μB per formula unit", "spin moment of Co": "μB"}, "notes": ["An atom's calculated moment is the spin within a sphere whose radius is about 0.4 of its shortest bond. That isn't what is measured: in an ionic crystal it leaves out part of the ion's spin, a tenth in one test. So no difference from a measured moment is worked out.", "A ground state's magnetic order is among collinear orders.", "A ground state's net spin moment is of the spins alone.", "A ground state's spin moment of Co is of the spin within an atomic sphere.", "A hybrid's magnetic order is among a few collinear orders from r²SCAN's search.", "The starting structure is a calculated one from the Open Quantum Materials Database, with 2 atoms in the primitive cell.", "Each ground state has the lowest of a few collinear magnetic orders, which needn't be the real crystal's.", "A method without structure_from relaxed the crystal itself. Its time sums all of its runs on this crystal, with any search of magnetic orders. A method with structure_from starts from that ground state, whose runs its time leaves out, and so does one with relaxed_again_from, which then relaxes the crystal by its own method. Runs on elements and free atoms, which many crystals share, are mostly left out too. Machines differ, so like runs' times can differ severalfold. K-points are counted before symmetry."], "caution": "Some of these results are doubtful; see the notes after them.", "calculated": {"the local density approximation": [{"method": "LDA", "program": "our DFT code", "values": {"magnetic order": "none", "net spin moment": 0.0, "spin moment of Co": 0.0}, "vCPU_hours": 0.06, "longest_run": "Our DFT code, LDA relaxation (2 atoms, 9,826 k-points, 4 steps): 7 s on 4 vCPUs (AMD EPYC)"}], "GGAs": [{"method": "AM05", "program": "VASP 6.6.1", "values": {"magnetic order": "none", "net spin moment": 0.0, "spin moment of Co": 0.0}}, {"method": "BLYP", "program": "our DFT code", "values": {"magnetic order": "none", "net spin moment": 0.0, "spin moment of Co": 0.0}, "vCPU_hours": 0.068, "longest_run": "Our DFT code, BLYP single point (4 atoms, 1,728 k-points, spin-polarised, light settings): 7 s on 4 vCPUs (AMD EPYC)"}, {"method": "PBE", "program": "VASP 6.6.1", "values": {"magnetic order": "none", "net spin moment": 0.0, "spin moment of Co": 0.0}}, {"method": "PBE", "program": "our DFT code", "values": {"magnetic order": "none", "net spin moment": 0.0, "spin moment of Co": 0.0}, "vCPU_hours": 0.062, "longest_run": "Our DFT code, PBE relaxation (2 atoms, 9,826 k-points, 5 steps): 7 s on 4 vCPUs (AMD EPYC)"}, {"method": "PBEsol", "program": "our DFT code", "values": {"magnetic order": "none", "net spin moment": 0.0, "spin moment of Co": 0.0}, "vCPU_hours": 0.068, "longest_run": "Our DFT code, PBEsol relaxation (2 atoms, 9,826 k-points, 5 steps): 7 s on 4 vCPUs (AMD EPYC)"}, {"method": "PBEsol", "program": "VASP 6.6.1", "values": {"magnetic order": "none", "net spin moment": 0.0, "spin moment of Co": 0.0}}, {"method": "revPBE", "program": "our DFT code", "values": {"magnetic order": "none", "net spin moment": 0.0, "spin moment of Co": 0.0}, "vCPU_hours": 0.064, "longest_run": "Our DFT code, revPBE relaxation (2 atoms, 4,000 k-points, 5 steps): 6 s on 4 vCPUs (AMD EPYC)"}, {"method": "RPBE", "program": "our DFT code", "values": {"magnetic order": "none", "net spin moment": 0.0, "spin moment of Co": 0.0}, "vCPU_hours": 0.067, "longest_run": "Our DFT code, RPBE single point (4 atoms, 1,728 k-points, spin-polarised, light settings): 7 s on 4 vCPUs (AMD EPYC)"}], "GGAs with dispersion forces": [{"method": "BEEF-vdW", "program": "VASP 6.6.1", "values": {"magnetic order": "none", "net spin moment": 0.0, "spin moment of Co": 0.0}}, {"method": "optB86b-vdW", "program": "VASP 6.6.1", "values": {"magnetic order": "none", "net spin moment": 0.0, "spin moment of Co": 0.0}}, {"method": "optB88-vdW", "program": "VASP 6.6.1", "values": {"magnetic order": "none", "net spin moment": 0.0, "spin moment of Co": 0.0}}, {"method": "PBE+D3", "program": "our DFT code", "values": {"magnetic order": "none", "net spin moment": 0.0, "spin moment of Co": 0.0}, "vCPU_hours": 0.064, "longest_run": "Our DFT code, PBE+D3 relaxation (2 atoms, 9,826 k-points, 5 steps): 7 s on 4 vCPUs (AMD EPYC)"}, {"method": "rev-vdW-DF2", "program": "VASP 6.6.1", "values": {"magnetic order": "none", "net spin moment": 0.0, "spin moment of Co": 0.0}}, {"method": "revPBE+D3", "program": "our DFT code", "values": {"magnetic order": "none", "net spin moment": 0.0, "spin moment of Co": 0.0}, "vCPU_hours": 0.068, "longest_run": "Our DFT code, revPBE+D3 relaxation (2 atoms, 9,826 k-points, 4 steps): 8 s on 4 vCPUs (AMD EPYC)"}, {"method": "rVV10", "program": "VASP 6.6.1", "values": {"magnetic order": "none", "net spin moment": 0.0, "spin moment of Co": 0.0}}, {"method": "vdW-DF-cx", "program": "VASP 6.6.1", "values": {"magnetic order": "none", "net spin moment": 0.0, "spin moment of Co": 0.0}}, {"method": "vdW-DF2", "program": "VASP 6.6.1", "values": {"magnetic order": "none", "net spin moment": 0.0, "spin moment of Co": 0.0}}, {"method": "vdW-DF3-opt2", "program": "VASP 6.6.1", "values": {"magnetic order": "none", "net spin moment": 0.0, "spin moment of Co": 0.0}}], "meta-GGAs": [{"method": "LAK", "program": "VASP 6.6.1", "qualified_as": {"net spin moment": "in its own antiferromagnetic order"}, "values": {"magnetic order": "antiferromagnetic", "net spin moment": 0.0, "spin moment of Co": 1.08}}, {"method": "MS2", "program": "VASP 6.6.1", "qualified_as": {"net spin moment": "in its own antiferromagnetic order"}, "notes": ["In our tests on magnetic metals, MS2's runs in VASP on one structure settled in states up to 0.17 eV per atom apart."], "values": {"magnetic order": "antiferromagnetic", "net spin moment": 0.0, "spin moment of Co": 0.63}}, {"method": "OFR2", "program": "VASP 6.6.1", "values": {"magnetic order": "none", "net spin moment": 0.0, "spin moment of Co": 0.0}}, {"method": "revTPSS", "program": "VASP 6.6.1", "values": {"magnetic order": "none", "net spin moment": 0.0, "spin moment of Co": 0.0}}, {"method": "r²SCAN", "program": "our DFT code", "qualified_as": {"net spin moment": "in its own antiferromagnetic order"}, "notes": ["In our tests r²SCAN made most magnetic metals' net moments too large, a few by over half. A weak moment can be several times too large, and even a large one may not be real."], "values": {"magnetic order": "antiferromagnetic", "net spin moment": 0.0, "spin moment of Co": 0.59}, "vCPU_hours": 0.24, "longest_run": "Our DFT code, r²SCAN relaxation (4 atoms, 5,488 k-points, spin-polarised, 5 steps): 16 s on 16 vCPUs (Intel Xeon)"}, {"method": "r²SCAN", "program": "VASP 6.6.1", "qualified_as": {"net spin moment": "in its own antiferromagnetic order"}, "notes": ["In our tests r²SCAN made most magnetic metals' net moments too large, a few by over half. A weak moment can be several times too large, and even a large one may not be real."], "values": {"magnetic order": "antiferromagnetic", "net spin moment": 0.0, "spin moment of Co": 0.6}}, {"method": "r²SCAN+D3", "program": "our DFT code", "qualified_as": {"net spin moment": "in its own antiferromagnetic order"}, "notes": ["In our tests, without D3, r²SCAN made most magnetic metals' net moments too large, a few by over half. A weak moment can be several times too large, and even a large one may not be real."], "caution": "Some of these results are doubtful; see the notes after them.", "values": {"magnetic order": "antiferromagnetic", "net spin moment": 0.0, "spin moment of Co": 0.54}, "vCPU_hours": 0.26, "longest_run": "Our DFT code, r²SCAN+D3 relaxation (4 atoms, 5,488 k-points, spin-polarised, 5 steps): 17 s on 16 vCPUs (Intel Xeon)"}, {"method": "r²SCAN+D4", "program": "our DFT code", "qualified_as": {"net spin moment": "in its own antiferromagnetic order"}, "notes": ["In our tests, without D4, r²SCAN made most magnetic metals' net moments too large, a few by over half. A weak moment can be several times too large, and even a large one may not be real."], "caution": "Some of these results are doubtful; see the notes after them.", "values": {"magnetic order": "antiferromagnetic", "net spin moment": 0.0, "spin moment of Co": 0.56}, "vCPU_hours": 0.39, "longest_run": "Our DFT code, r²SCAN+D4 relaxation (4 atoms, 5,488 k-points, spin-polarised, 5 steps): 27 s on 16 vCPUs (Intel Xeon)"}, {"method": "r²SCAN+rVV10", "program": "our DFT code", "qualified_as": {"net spin moment": "in its own antiferromagnetic order"}, "notes": ["In our tests, without rVV10, r²SCAN made most magnetic metals' net moments too large, a few by over half. A weak moment can be several times too large, and even a large one may not be real."], "caution": "Some of these results are doubtful; see the notes after them.", "values": {"magnetic order": "antiferromagnetic", "net spin moment": 0.0, "spin moment of Co": 0.57}, "vCPU_hours": 0.32, "longest_run": "Our DFT code, r²SCAN+rVV10 single point with band energies (4 atoms, 5,488 k-points, bands at 405 k-points, spin-polarised): 21 s on 16 vCPUs (Intel Xeon)"}, {"method": "r²SCAN-L", "program": "VASP 6.6.1", "values": {"magnetic order": "none", "net spin moment": 0.0, "spin moment of Co": 0.0}}], "hybrid functionals": [{"method": "B3LYP", "program": "our DFT code", "qualified_as": {"magnetic order": "its energy against the other sort of order wasn't established", "net spin moment": "in its own antiferromagnetic order"}, "values": {"magnetic order": "antiferromagnetic", "net spin moment": 0.0, "spin moment of Co": 1.02}, "vCPU_hours": 7.6, "longest_run": "Our DFT code, B3LYP relaxation (4 atoms, 1,024 k-points, spin-polarised, 5 steps): 10 min on 16 vCPUs (Intel Xeon)"}, {"method": "HSE06", "program": "our DFT code", "qualified_as": {"net spin moment": "in its own antiferromagnetic order"}, "notes": ["In a magnetic alloy or element, HSE06 has several states of the d orbitals, and one of lower symmetry may lie below this one. In our tests in HSE06 one did in four of eight such metals, by 0.04 to 0.21 eV per atom. Opposed spins can themselves lower the symmetry and reach such a state, so the difference between the two orders may be off by as much."], "values": {"magnetic order": "antiferromagnetic", "net spin moment": 0.0, "spin moment of Co": 1.36}, "vCPU_hours": 7.8, "longest_run": "Our DFT code, HSE06 relaxation (4 atoms, 1,024 k-points, spin-polarised, 5 steps): 14 min on 16 vCPUs (Intel Xeon)"}, {"method": "HSE06+D3", "program": "our DFT code", "qualified_as": {"net spin moment": "in its own antiferromagnetic order"}, "notes": ["In a magnetic alloy or element, HSE06+D3 has several states of the d orbitals, and one of lower symmetry may lie below this one. In our tests in HSE06 one did in four of eight such metals, by 0.04 to 0.21 eV per atom. Opposed spins can themselves lower the symmetry and reach such a state, so the difference between the two orders may be off by as much."], "values": {"magnetic order": "antiferromagnetic", "net spin moment": 0.0, "spin moment of Co": 1.15}, "vCPU_hours": 6.9, "longest_run": "Our DFT code, HSE06+D3 relaxation (4 atoms, 1,024 k-points, spin-polarised, 5 steps): 8.0 min on 16 vCPUs (Intel Xeon)"}, {"method": "HSEsol", "program": "our DFT code", "qualified_as": {"net spin moment": "in its own antiferromagnetic order"}, "notes": ["In a magnetic alloy or element, HSEsol has several states of the d orbitals, and one of lower symmetry may lie below this one. In our tests in HSE06 one did in four of eight such metals, by 0.04 to 0.21 eV per atom. Opposed spins can themselves lower the symmetry and reach such a state, so the difference between the two orders may be off by as much."], "values": {"magnetic order": "antiferromagnetic", "net spin moment": 0.0, "spin moment of Co": 1.14}, "vCPU_hours": 8.3, "longest_run": "Our DFT code, HSEsol relaxation (2 atoms, 2,048 k-points, spin-polarised, 4 steps): 8.4 min on 16 vCPUs (Intel Xeon)"}, {"method": "PBE0", "program": "our DFT code", "qualified_as": {"magnetic order": "its energy against the other sort of order wasn't established", "net spin moment": "in its own antiferromagnetic order"}, "values": {"magnetic order": "antiferromagnetic", "net spin moment": 0.0, "spin moment of Co": 1.33}, "vCPU_hours": 6.0, "longest_run": "Our DFT code, PBE0 relaxation (4 atoms, 1,024 k-points, spin-polarised, 5 steps): 9.9 min on 16 vCPUs (AMD EPYC)"}, {"method": "r²SCAN0", "program": "our DFT code", "qualified_as": {"magnetic order": "its energy against the other sort of order wasn't established", "net spin moment": "in its own antiferromagnetic order"}, "values": {"magnetic order": "antiferromagnetic", "net spin moment": 0.0, "spin moment of Co": 1.67}, "vCPU_hours": 13, "longest_run": "Our DFT code, r²SCAN0 relaxation (4 atoms, 1,024 k-points, spin-polarised, 7 steps): 20 min on 16 vCPUs (Intel Xeon)"}, {"method": "r²SCANh", "program": "our DFT code", "qualified_as": {"net spin moment": "in its own antiferromagnetic order"}, "notes": ["In a magnetic alloy or element, r²SCANh has several states of the d orbitals, and one of lower symmetry may lie below this one. In our tests in HSE06 one did in four of eight such metals, by 0.04 to 0.21 eV per atom. Opposed spins can themselves lower the symmetry and reach such a state, so the difference between the two orders may be off by as much."], "values": {"magnetic order": "antiferromagnetic", "net spin moment": 0.0, "spin moment of Co": 1.11}, "vCPU_hours": 7.2, "longest_run": "Our DFT code, r²SCANh relaxation (4 atoms, 1,024 k-points, spin-polarised, 5 steps): 12 min on 16 vCPUs (Intel Xeon)"}]}, "without_a_value": [{"methods": ["PBE+U in our DFT code"], "why": "Our set-up doesn't run it: PBE+U's Hubbard U and elements' energies were fitted to oxides, and don't hold in an alloy."}, {"methods": ["SCAN in VASP"], "why": "Our set-up doesn't run it."}], "notes_on_the_results": {"notes_on_several_methods": [{"methods": ["r²SCAN in our DFT code", "r²SCAN+D3", "r²SCAN+D4", "r²SCAN+rVV10"], "note": "The order that is lowest in the list has no final run to set against this one, so the pattern of the opposed spins is in doubt."}]}}